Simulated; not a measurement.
{"formula": "Co3N", "space_group": "P6_322", "property": "plasma frequency and Fermi velocity", "method": {"name": "r²SCAN", "program": "The DFT code and BoltzTraP2 26.3.1", "known_error": "In our tests on 28 metals, its plasma frequencies missed the measured ones by 13% in the median and were mostly too high, most of all in the magnets Fe and FeSn, at 1.7 and 2.6 times the measured."}, "notes": ["BoltzTraP2 interpolated the bands from 429 irreducible k-points. The sums over the Fermi surface are at 300 K, without spin–orbit coupling. The plasma frequency is Drude's, unscreened. All electrons are taken to have one mean free path λ, which isn't calculated. Correlations that make electrons heavier are left out.", "These are the figures of the magnetic order that is given, and can change much with that order.", "The remaining notes are on the crystal's structure and ground state.", "r²SCAN can give a metal moments that are too large, or that the real one lacks, and can choose the wrong order.", "r²SCAN puts the magnetic metals Cr, Fe and Co too low in energy beside many of their compounds, so this crystal's energy above the hull may be too high."], "caution": "The crystal's structure or ground state is in some doubt; see the notes after the results.", "structure": {"cell": {"a": 4.538, "c": 4.339}, "sites": [["Co", "6g", 0.3263, 0, 0], ["N", "2c", "1/3", "2/3", 0.25]], "relaxed_in": "r²SCAN", "starting_structure": "a calculated one from the Materials Cloud three-dimensional crystals database, as copied in the data set Massive Atomic Diversity"}, "values": {"plasma_frequency_eV": 1.43, "rms_fermi_velocity_1e5_m_per_s": 1.36, "resistivity_times_mean_free_path_1e-16_ohm_m2": 39.5, "lowest_plasma_frequency_eV": 0.94, "highest_plasma_frequency_eV": 1.61, "resistivity_times_mean_free_path_along_best_axis_1e-16_ohm_m2": 32.2, "resistivity_times_mean_free_path_along_worst_axis_1e-16_ohm_m2": 72.1}, "ground_state": {"method": "r²SCAN", "program": "dft", "energy_above_hull_meV_per_atom": 174, "magnetic_order": "antiferromagnetic"}, "notes_on_the_results": {"notes": ["The plasma frequency is 1.61 eV in the ab plane and 0.94 along c, with a root mean square of 1.43.", "The resistivity times λ is 32.2 × 10⁻¹⁶ Ω m² in the ab plane and 72.1 along c, with a harmonic mean of 39.5.", "The remaining notes are on the crystal's structure and ground state.", "In its magnetic order, a distortion shifts atoms by up to 0.03 Å, which is averaged out in the structure that is given."]}, "run_times": {"this_property": ["r²SCAN single point with band energies, 6 runs (16 atoms, 600 k-points, spin-polarised): from 50 s (bands at 214 k-points) to 1.8 min (bands at 72 k-points) on 16 vCPUs (AMD EPYC), summing to 7.0 min.", "BoltzTraP2, band interpolation and Boltzmann transport, 3 runs (16 atoms): from 5 s (18 bands, 72 irreducible k-points) to 6 s (20 bands, 192 irreducible k-points) on 4 vCPUs (AMD EPYC), summing to 16 s.", "Together these used 1.9 vCPU-hours."]}}